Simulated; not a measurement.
{"formula": "Ba4Cu2Sc2O9", "space_group": "Fmmm", "property": "phonon spectrum", "method": {"name": "harmonic phonons by finite displacements in r²SCAN", "program": "The DFT code for the forces and phonopy 4.13 for the interpolation, with our own scripts for the force constants and sums", "known_error": "In our tests of r²SCAN on magnetic insulators, mostly with a U, the highest optical frequency at Γ, without any longitudinal shift, was typically 1% from the measured one and at worst 35% (17 crystals), and the entropy, which lacks the spins' part, up to 22% too low (4)."}, "notes": ["The force constants are from frozen waves at 8 distinct wavevectors, on a superlattice that is at least 11 Å across.", "Its magnetic state has less symmetry than its space group, as has any distortion that comes with it, which can split modes, and where it makes two kinds of one named point, the softer is listed.", "The LO–TO splitting is from Born charges and ε∞ found by perturbation theory with PBEsol+U, on the crystal as relaxed in PBEsol+U, with a U of 7 eV on Cu, so the longitudinal modes and the highest frequency are less sure than the rest.", "The sums over the modes are given whether or not the crystal survives to each temperature, and leave out anharmonicity, thermal expansion and the spins' part.", "An instability between the calculated wavevectors could be missed, as could a weak one to a uniform strain.", "The Debye temperature is that of a Debye spectrum with the same mean frequency, and can lie far from the usual one, which rests on the sound waves.", "The dispersion's lines are in the reciprocal axes of the conventional cell, and run from Γ up to the wave that doubles the primitive cell. A point with * is interpolated, which is least sure for the lowest branches, and can make a real mode imaginary. At ζ = 0 the longitudinal modes have their shift for that direction. The moments make some equivalent directions unlike. Each line is only one of those, and its indices don't say which.", "Wavevectors q are in the reciprocal axes of the conventional cell.", "The remaining notes are on the crystal's structure and ground state.", "r²SCAN binds monovalent Cu in oxides too weakly against divalent Cu and the metal, by about 0.1 eV for each Cu atom in our test against measurement. So it makes Cu₂O unstable against CuO and Cu, though the real one is stable.", "r²SCAN can choose the wrong magnetic order, or give one to a crystal that really has none."], "caution": "The crystal's structure or ground state is in some doubt; see the notes after the results.", "structure": {"cell": {"a": 8.25, "b": 8.325, "c": 15.844}, "sites": [["Ba", "16n", 0.2463, 0, 0.1323], ["Cu", "8h", 0, 0.2281, 0], ["Sc", "8c", 0, 0.25, 0.25], ["O", "4a", 0, 0, 0], ["O", "8f", 0.25, 0.25, 0.25], ["O", "8i", 0, 0, 0.244], ["O", "16m", 0, 0.2314, 0.3884]], "relaxed_in": "r²SCAN", "starting_structure": "a calculated one from the Materials Project"}, "values": {"has_imaginary_modes": false, "highest_frequency_cm-1": 730, "optical_frequencies_at_gamma_cm-1": [81, 83, 96, 97, 98, 101, 107, 110, 114, 115, 116, 138, 141, 146, 168, 174, 181, 182, 182, 185, 192, 203, 203, 210, 215, 215, 238, 240, 253, 256, 256, 287, 301, 318, 322, 335, 388, 401, 429, 481, 496, 509, 518, 591, 592, 641, 661, 729], "frequencies_at_zone_boundary_cm-1": {"q = (0, 0, 1)": [33, 40, 76, 76, 88, 93, 94, 100, 101, 106, 113, 116, 120, 122, 127, 133, 139, 139, 150, 152, 161, 185, 198, 205, 208, 216, 219, 230, 243, 246, 248, 254, 256, 258, 285, 301, 311, 320, 384, 401, 432, 457, 481, 496, 509, 517, 579, 620, 650, 716, 718], "q = (1/2, 1/2, 1/2)": [66, 72, 74, 79, 86, 92, 94, 96, 99, 103, 110, 112, 117, 118, 120, 147, 151, 163, 170, 173, 177, 194, 198, 202, 215, 221, 234, 238, 238, 243, 249, 261, 295, 296, 300, 302, 333, 334, 354, 358, 418, 420, 494, 495, 523, 571, 588, 611, 629, 707, 708], "q = (0, 1, 0)": [76, 77, 80, 81, 81, 86, 88, 90, 109, 109, 110, 114, 114, 116, 128, 128, 154, 163, 173, 188, 199, 208, 212, 214, 221, 226, 226, 227, 251, 266, 268, 269, 282, 282, 289, 296, 311, 314, 374, 374, 451, 464, 465, 496, 514, 562, 586, 622, 627, 674, 709], "q = (1, 0, 0)": [76, 77, 79, 80, 81, 84, 91, 102, 102, 104, 111, 118, 123, 127, 128, 136, 141, 155, 172, 184, 186, 190, 207, 213, 226, 228, 235, 250, 254, 254, 255, 273, 276, 291, 296, 297, 299, 310, 362, 376, 449, 464, 467, 496, 518, 562, 596, 603, 627, 690, 696]}, "dispersion_cm-1": {"(ζ, 0, 0)": {"ζ = 0": [0, 0, 0, 81, 83, 96, 97, 98, 101, 107, 110, 114, 116, 134, 138, 141, 146, 174, 180, 181, 182, 182, 185, 192, 203, 210, 213, 215, 215, 238, 240, 253, 256, 262, 287, 318, 322, 335, 388, 398, 401, 429, 481, 496, 518, 591, 592, 600, 641, 661, 729], "ζ = 1/2*": [43, 58, 80, 81, 90, 91, 91, 98, 102, 104, 111, 112, 114, 123, 123, 137, 158, 180, 182, 185, 187, 188, 196, 199, 207, 218, 222, 227, 237, 247, 266, 267, 272, 278, 284, 309, 334, 338, 349, 363, 423, 444, 477, 503, 519, 582, 594, 605, 633, 689, 722], "ζ = 1": [76, 77, 79, 80, 81, 84, 91, 102, 102, 104, 111, 118, 123, 127, 128, 136, 141, 155, 172, 184, 186, 190, 207, 213, 226, 228, 235, 250, 254, 254, 255, 273, 276, 291, 296, 297, 299, 310, 362, 376, 449, 464, 467, 496, 518, 562, 596, 603, 627, 690, 696]}, "(0, ζ, 0)": {"ζ = 0": [0, 0, 0, 81, 83, 96, 97, 98, 101, 107, 110, 115, 116, 127, 138, 141, 146, 168, 181, 182, 182, 185, 192, 195, 203, 203, 210, 215, 216, 238, 240, 253, 256, 257, 301, 318, 322, 335, 350, 388, 401, 429, 496, 508, 509, 540, 591, 611, 641, 661, 729], "ζ = 1/2*": [50, 51, 80, 83, 86, 90, 92, 95, 96, 99, 106, 114, 118, 122, 128, 142, 157, 167, 187, 189, 192, 195, 196, 197, 207, 216, 218, 223, 238, 239, 251, 262, 269, 271, 309, 312, 316, 345, 360, 360, 397, 455, 482, 503, 519, 554, 589, 621, 631, 663, 721], "ζ = 1": [76, 77, 80, 81, 81, 86, 88, 90, 109, 109, 110, 114, 114, 116, 128, 128, 154, 163, 173, 188, 199, 208, 212, 214, 221, 226, 226, 227, 251, 266, 268, 269, 282, 282, 289, 296, 311, 314, 374, 374, 451, 464, 465, 496, 514, 562, 586, 622, 627, 674, 709]}, "(0, 0, ζ)": {"ζ = 0": [0, 0, 0, 81, 83, 96, 97, 98, 101, 107, 110, 114, 115, 116, 138, 141, 157, 168, 174, 181, 182, 182, 185, 192, 203, 203, 210, 215, 232, 240, 248, 256, 257, 258, 287, 301, 318, 322, 386, 401, 429, 452, 481, 496, 509, 518, 591, 592, 661, 682, 729], "ζ = 1/2*": [21, 27, 60, 79, 80, 93, 93, 97, 104, 109, 109, 113, 115, 123, 135, 138, 151, 157, 157, 161, 172, 182, 186, 202, 206, 212, 225, 227, 228, 243, 247, 255, 256, 259, 286, 301, 315, 321, 385, 401, 431, 454, 481, 496, 509, 517, 582, 609, 652, 702, 724], "ζ = 1": [33, 40, 76, 76, 88, 93, 94, 100, 101, 106, 113, 116, 120, 122, 127, 133, 139, 139, 150, 152, 161, 185, 198, 205, 208, 216, 219, 230, 243, 246, 248, 254, 256, 258, 285, 301, 311, 320, 384, 401, 432, 457, 481, 496, 509, 517, 579, 620, 650, 716, 718]}}, "density_of_states": {"bin_width_cm-1": 40, "percent_of_modes": [0, 6, 20, 8, 10, 11, 10, 6, 4, 3, 2, 2, 4, 2, 3, 4, 1, 3, 0]}, "mean_frequency_cm-1": 267, "mean_frequency_by_element_cm-1": {"Ba": 102, "Cu": 209, "Sc": 284, "O": 349}, "debye_temperature_of_the_mean_frequency_K": 512, "widest_gap_cm-1": 0, "zero_point_energy_meV_per_atom": 49.7, "vibrational_free_energy_meV_per_atom": {"50 K": 49, "100 K": 47, "200 K": 33, "298 K": 10, "600 K": -100, "1000 K": -302}, "vibrational_entropy_J_per_K_mol_atoms": {"50 K": 2.4, "100 K": 8.0, "200 K": 18.4, "298 K": 26.3, "600 K": 42.2, "1000 K": 54.6}, "isochoric_heat_capacity_J_per_K_mol_atoms": {"50 K": 5.1, "100 K": 11.6, "200 K": 18.2, "298 K": 21.1, "600 K": 23.8, "1000 K": 24.5}, "isochoric_specific_heat_at_298_K_J_per_g_K": 0.394, "mean_on_site_force_constant_N_per_m": {"Ba": 100, "Cu": 245, "Sc": 245, "O": 145}, "rms_displacement_along_one_axis_at_298_K_Å": {"Ba": 0.085, "Cu": 0.081, "Sc": 0.072, "O": 0.101}, "rms_displacement_along_one_axis_at_0_K_Å": {"Ba": 0.037, "Cu": 0.042, "Sc": 0.041, "O": 0.064}, "rms_displacement_by_axis_at_298_K_Å": {"Ba": {"a": 0.089, "b": 0.087, "c": 0.079}, "Cu": {"a": 0.095, "b": 0.078, "c": 0.068}, "Sc": {"a": 0.065, "b": 0.063, "c": 0.085}, "O": {"a": 0.111, "b": 0.096, "c": 0.095}}}, "ground_state": {"method": "r²SCAN", "program": "dft", "energy_above_hull_meV_per_atom": 8, "magnetic_order": "antiferromagnetic"}, "notes_on_the_results": {"notes": ["The optical frequencies at Γ are without the shift of the longitudinal modes, which takes none above the highest.", "The zone's boundary is listed only where a wave doubles the cell. The softest mode there has 71% of its kinetic energy on Ba, 17% on O and 12% on Sc, and moves the atoms mostly along a.", "The spectrum has no gap wider than 6 cm⁻¹.", "The forces are those of its calculated antiferromagnetic order at 0 K.", "The remaining notes are on the crystal's structure and ground state.", "Where a spin is spread over several atoms, as here, the gap in r²SCAN was typically about half of HSE06's in our tests."]}, "run_times": {"this_property": ["r²SCAN single point, 255 runs (spin-polarised): from 2.4 min (34 atoms, 144 k-points) to 9.9 min (68 atoms, 72 k-points) on 16 vCPUs (AMD EPYC), summing to 25 h.", "PBEsol+U single point, 4 runs (34 atoms, spin-polarised): from 19 s (24 k-points) to 67 s (96 k-points) on 16 vCPUs (AMD EPYC), summing to 2.7 min.", "PBEsol+U search for the lowest filling of the orbitals (34 atoms, 6 k-points, spin-polarised, light settings): 18 s on 4 vCPUs (AMD EPYC).", "PBEsol+U relaxation (34 atoms, 40 k-points, spin-polarised, 5 steps): 63 s on 16 vCPUs (AMD EPYC).", "PBEsol+U single point with band energies, 2 runs (34 atoms, 100 k-points, spin-polarised): 74 s (bands at 45 k-points) and 2.5 min (bands at 154 k-points) on 16 vCPUs (AMD EPYC).", "PBEsol+U DFPT permittivity and Born charges with their ground state (34 atoms, 100 k-points, 240-point k-mesh for the field's response in a reduced basis, spin-polarised): 16 min on 32 vCPUs (AMD EPYC).", "phonopy, phonon spectrum and thermal properties from given force constants (17 atoms): 22 s on 4 vCPUs (Intel Xeon).", "phonopy, phonon density of states from given force constants (17 atoms): 8 s on 4 vCPUs (Intel Xeon).", "phonopy, phonon dispersion from given force constants (17 atoms): 2 s on 4 vCPUs (Intel Xeon).", "Together these used 410 vCPU-hours."]}}